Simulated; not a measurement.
{"formula": "NiFeTeO6", "space_group": "P4_2nm", "property": "Bader charges", "method": {"name": "r²SCAN+U (U = 2.4 eV on Ni and 2.5 eV on Fe), with Bader's analysis of the density", "program": "our DFT code", "known_error": "In our tests on over 100 crystals, our DFT code's and VASP's mean charges of an element differed by 0.01 e in the median, and by about 0.3 e at most, in perchlorates, where our DFT code's match a calculation with all the electrons."}, "notes": ["Sites are numbered by element in the order of the structure's list, and are given only where an element's atoms differ by 0.05 e or more.", "A Bader charge is not an oxidation state: in a salt it's usually smaller, and in an alloy it also counts how the atoms share the space.", "Our own script averages the atoms' charges, and gives any maximum of the density on a bond between two like atoms of a non-metal or metalloid to those atoms.", "The values leave out spin–orbit coupling.", "The remaining notes are on the crystal's structure and ground state.", "In our tests on oxides, the gap in r²SCAN with a U missed measured ones by 0.5 eV on average, and was about as often too wide as too narrow.", "r²SCAN+U can choose the wrong magnetic order, or give one to a crystal that really has none."], "caution": "The crystal's structure or ground state is in some doubt; see the notes after the results.", "structure": {"cell": {"a": 4.607, "c": 8.942}, "sites": [["Ni", "2a", 0, 0, 0], ["Fe", "2a", 0, 0, 0.3323], ["Te", "2a", 0, 0, 0.665], ["O", "4c", 0.1914, 0.1914, 0.5043], ["O", "4c", 0.1893, 0.1893, 0.8325], ["O", "4c", 0.1991, 0.1991, 0.1667]], "relaxed_in": "r²SCAN+U (U = 2.4 eV on Ni and 2.5 eV on Fe)", "starting_structure": "a calculated one from the Alexandria database"}, "values": {"mean_charges_e": {"Ni": 1.5, "Fe": 2.0, "Te": 3.43, "O": -1.16}, "charges_of_unlike_sites_e": {"O1": -1.18, "O2": -1.12, "O3": -1.16}, "mean_basin_volumes_Å3": {"Ni": 7.8, "Fe": 7.3, "Te": 8.6, "O": 11.9}}, "ground_state": {"method": "r²SCAN+U", "program": "our DFT code", "energy_above_hull_meV_per_atom": 49, "magnetic_order": "antiferromagnetic", "kind_of_order_is_decided_in_this_method": false}, "notes_on_the_results": {"notes": ["The remaining notes are on the crystal's structure and ground state.", "The ground state's band edges weren't searched for again with spin–orbit coupling, so its gap with that may be too wide."]}, "run_times": {"this_property": ["Our DFT code, r²SCAN+U single point with Bader charges (36 atoms, 100 k-points, spin-polarised): 63 s on 16 vCPUs (AMD EPYC)."]}}